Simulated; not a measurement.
{"material": "A free film of hexagonal (P-3m1) La2O3 with (11-20) faces, 5 layers of cations thick, at its crystal's own lattice, bare", "series": ["A free film of hexagonal (P-3m1) La2O3 with (11-20) faces, at its crystal's own lattice, bare. What changes is the thickness."], "method": "Plane-wave PAW DFT in VASP 6.6.1, with static nuclei and a 600 eV cutoff, on a neutral periodic film of La10O15 with 14 Å of vacuum and a dipole correction. It was cut from the crystal's r²SCAN+rVV10 structure (indexed on a cell of 3.927, 3.927 and 6.079 Å at 90.0°, 90.0° and 120.0°), with a face of 6.079 × 6.803 Å at 90.0°. Energies are on a 2×1 k-mesh that is shifted off Γ. Levels are on a 2×2 one with Γ, which can miss a band's edge, and so are HSE06's energies, as differences from r²SCAN+rVV10's. One-shot HSE06 is HSE06's energy and levels on r²SCAN+rVV10's orbitals, without self-consistency. There is no vibrational energy, substrate or electrode. The learned potential PET-MAD, with an electrostatic term of ours, relaxed 245 arrangements of a face on 1 cut between the layers of cations, with the inside held, and then 34 whole films. With its steps, r²SCAN+rVV10 relaxed 3 structures, and this is the lowest that keeps the phase. The others ended +0.03 and +0.07 eV from it. No larger cell was searched, and no other phase unless the film fell into it. Every atom was free, with no symmetry. The other functionals' values are single points on that structure and on its crystal's. By our own marks, a film keeps its phase if at most a twentieth of its middle layers' bonds break, as few are new, and as vectors they lie within 0.35 Å of the crystal's on average. A bond that moves by over 1.2 Å counts as broken.", "known_errors": ["r²SCAN+rVV10's bare surface energies, as means over Wulff shapes, against 17 measured on oxides, nearly all by calorimetry on powders: 28% off on average (our mark is 25%), and 7 are too large in size; the changes between them are 79% off (mark 50%), and 37 of 49 go the right way. This missed our marks. The measurements disagree too: monoclinic ZrO2 has 3.45 J/m² by its heat of solution (Radha et al., 2009), and 1.93 by that of adsorbing water (Drazin and Castro, 2015).", "r²SCAN+rVV10's shifts of the outer atoms, against 18 from diffraction on TiO2, Al2O3, MgO and ZnO: 64% off on average (our mark is 40%), and 12 are too large in size; 16 of 18 have the right sign. This missed our marks.", "The crystals' ionisation energies in HSE06, one-shot or self-consistent, against 9 from photoemission on oxides and GaN: 7% off on average (our mark is 10%), and 3 are too large in size; the changes between them are 71% off (mark 50%), and 24 of 27 go the right way. This missed our marks.", "A search with twice the effort, from another seed, found a lower form, by over 0.02 J/m², in 0 of 40 bare films that keep their phase. The largest gain was 0.00 J/m², or 0% of their mean surface energy.", "The records give the forms so found, but a film with no such start may have missed as much.", "In PBEsol, Quantum ESPRESSO's energies for each area differ from VASP's by 1.1% on average, in 82 of our bare films.", "On average over the 28 of our bare La2O3 films that had both, one-shot HSE06 differs from self-consistent HSE06 by 0.1% in the energy for each area, +0.13 eV (+2.4%) in the ionisation energy and +0.15 eV (+3.5%) in the gap."], "thickness_at_the_crystal's_density_nm": 0.98, "r²SCAN+rVV10_phase": "Of the 42 bonds that its middle has as cut, it has broken 0, and it has made 0 new. As vectors they lie 0.17 Å from the crystal's. The coordination there is 6.1. So it keeps its phase.", "energies": {"about": "The film's energy over that of its crystal, for the area of its two faces, so it's their mean.", "surface_energy_J_per_m2": {"r²SCAN+rVV10": 1.313, "r²SCAN": 1.127, "PBEsol": 1.072, "LDA": 1.219, "one-shot HSE06": 1.043, "HSE06": 1.043, "spread_as_percent_of_the_main_value": 21}, "the_compound's_usual_phase": "hexagonal (P-3m1)", "the_film's_energy_over_that_phase's_crystal_meV_per_cation": {"r²SCAN+rVV10": 677.8, "r²SCAN": 582.0, "PBEsol": 553.5, "LDA": 629.2, "one-shot HSE06": 538.4, "HSE06": 538.5}}, "r²SCAN+rVV10_stress": {"about": "The film's stress beyond its crystal's, as the mean of its two faces. It's positive where a face would shrink, and x is along the cell's first axis.", "surface_stress_N_per_m": {"xx": -0.34, "yy": 1.5, "xy": 1.06}}, "levels_eV": {"the_top's_vacuum_over_the_bottom's": {"r²SCAN+rVV10": 0.0, "r²SCAN": 0.0, "PBEsol": 0.0, "LDA": 0.0, "HSE06": 0.0}, "about_the_edges": "Against the vacuum beside each face. The film's own edges are its last filled and first empty levels, wherever in the film they lie. The crystal's edges are those of the bulk, placed by the mean potential at the middle layers' cations, so they leave out surface states and confinement.", "the_film's_own_edges": {"r²SCAN+rVV10": {"top": {"ionisation_energy": 4.07, "electron_affinity": 0.94}, "bottom": {"ionisation_energy": 4.07, "electron_affinity": 0.93}, "gap": 3.13}, "one-shot HSE06": {"top": {"ionisation_energy": 4.79, "electron_affinity": 0.87}, "bottom": {"ionisation_energy": 4.79, "electron_affinity": 0.87}, "gap": 3.92}, "HSE06": {"top": {"ionisation_energy": 4.64, "electron_affinity": 0.87}, "bottom": {"ionisation_energy": 4.64, "electron_affinity": 0.87}, "gap": 3.77}}, "the_crystal's_edges": {"r²SCAN+rVV10": {"top": {"ionisation_energy": 4.39, "electron_affinity": 0.17}, "bottom": {"ionisation_energy": 4.39, "electron_affinity": 0.17}, "gap": 4.22}, "one-shot HSE06": {"top": {"ionisation_energy": 5.1, "electron_affinity": -0.31}, "bottom": {"ionisation_energy": 5.1, "electron_affinity": -0.31}, "gap": 5.41}, "HSE06": {"top": {"ionisation_energy": 4.96, "electron_affinity": -0.39}, "bottom": {"ionisation_energy": 4.96, "electron_affinity": -0.39}, "gap": 5.35}}}, "r²SCAN+rVV10_structure": {"about": "Coordinations are Hoppe's effective ones, with their weighted bond lengths. An anion's charge is Bader's, with its hydrogens'. A face's anions are those down to 1.2 Å under its outer layer of cations.", "space_group_within_0.05_A": "P-1", "its_cut_leaves_two_like_faces": true, "the_crystal": {"coordination": 6.0, "bond_A": 2.45, "bader_charge_e": 2.08, "anions": ["2 O on 4 cations at 2.38 Å, -1.36 e", "1 O on 6 cations at 2.71 Å, -1.43 e"]}, "layers_of_cations_from_the_top": {"coordination": [4.1, 6.3, 6.1, 6.3, 4.1], "bond_A": [2.33, 2.46, 2.456, 2.461, 2.33], "bader_charge_e": [2.03, 2.08, 2.08, 2.08, 2.03]}, "spacings_between_them_A": [1.861, 2.005, 2.005, 1.862], "their_changes_from_the_crystal's_percent": [-5.3, 2.1, 2.1, -5.2], "each_face's_anions_and_any_foreign_ones_inside": {"top": ["2 O on 3 cations at 2.36 Å, -1.37 e", "1 O on 4 cations at 2.50 Å, -1.40 e"], "bottom": ["2 O on 3 cations at 2.36 Å, -1.37 e", "1 O on 4 cations at 2.50 Å, -1.40 e"]}, "cell_A": [[6.079, 0.0, 0.0], [0.0, 6.803, 0.0], [0.0, 0.0, 22.3]], "fractional_positions": {"O": "0.8103 0.3674 0.6855; 0.3643 0.6257 0.6758; 0.9869 0.9728 0.6566; 0.3603 0.1751 0.5963; 0.6335 0.8266 0.5861; 0.0187 0.5029 0.5838; 0.6458 0.3341 0.5040; 0.0011 0.9994 0.5000; 0.3556 0.6644 0.4960; 0.9822 0.4960 0.4162; 0.3679 0.1724 0.4138; 0.6410 0.8238 0.4037; 0.0145 0.0258 0.3434; 0.6373 0.3730 0.3240; 0.1911 0.6312 0.3145", "La": "0.7401 0.6874 0.6739; 0.1838 0.3284 0.6728; 0.7518 0.1642 0.5908; 0.2399 0.8218 0.5890; 0.2502 0.3325 0.5028; 0.7512 0.6661 0.4971; 0.7615 0.1770 0.4109; 0.2496 0.8346 0.4092; 0.8176 0.6704 0.3272; 0.2614 0.3112 0.3259"}}, "run_times": ["a crystal's r²SCAN+rVV10 relaxation in VASP, with steps from PET-MAD (5 atoms): 461 s on 8 vCPUs (AMD EPYC).", "a search of the faces with the learned potential PET-MAD, 2 runs (25 atoms): 130 to 183 s each on 16 vCPUs (AMD EPYC, Intel Xeon).", "a film's r²SCAN+rVV10 relaxation in VASP, with steps from PET-MAD, 3 runs (25 atoms): 561 to 853 s each on 16 vCPUs (AMD EPYC, Intel Xeon).", "a film's single points in VASP, in r²SCAN+rVV10, r²SCAN, PBEsol and the LDA, with Bader's charges by critic2 (25 atoms): 467 s on 16 vCPUs (Intel Xeon).", "a film's one-shot HSE06 single point in VASP, after one in r²SCAN+rVV10 (25 atoms): 386 s on 16 vCPUs (AMD EPYC).", "a film's HSE06 single point in VASP, after one in r²SCAN+rVV10 (25 atoms): 3,518 s on 16 vCPUs (Intel Xeon).", "a crystal's single points in VASP, in r²SCAN+rVV10, r²SCAN, PBEsol and the LDA, with Bader's charges by critic2, 2 runs (5 atoms): 175 to 186 s each on 8 vCPUs (AMD EPYC).", "a crystal's one-shot HSE06 single point in VASP, after one in r²SCAN+rVV10, 2 runs (5 atoms): 112 to 155 s each on 8 vCPUs (AMD EPYC, Intel Xeon).", "a crystal's HSE06 single point in VASP, after one in r²SCAN+rVV10, 2 runs (5 atoms): 848 to 1,448 s each on 16 vCPUs (AMD EPYC)."]}